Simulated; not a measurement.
{"formula": "TlPdIO6", "space_group": "P312", "property": "orbital make-up of the electronic states", "method": {"name": "r²SCAN, with Löwdin's projections of the states", "program": "our DFT code", "known_error": "In our tests on 61 crystals, our DFT code and VASP agreed within 0.05 eV on a centre and 1 point on a share nine times in ten, but another choice of orbitals often changes a share by 10 to 60% of itself, and typically moves a centre by 0.1 eV, or by 0.3 for an early metal's d and 0.7 for a metal's p."}, "notes": ["Our DFT code projects the states on free atoms' orbitals, made orthogonal by Löwdin's method, and our own script averages over energy, so counts and shares are approximate.", "A shell's centre is the mean energy of the middle 80% of its filled states, over all its element's atoms, and its marks are the means around their 10% and 90% points. Its count includes its share of the bonds, so a formally empty shell has one too.", "What a shell has below the lowest energy that is counted, as in the 2s bands of N, O and F, is left out, so its count can be short.", "Energies are from the valence-band top, and states are counted down to −12 eV, or −17 for Tl 6s. A shell may have gaps between its marks, so its centre is a mean and needn't be a level. Weight in a distant band can pull a mark far out, and the centre too.", "The shares of the highest filled and the lowest empty state are means over any states that are degenerate with them. Those within 0.3 eV can differ, since a flatter band nearby can outweigh that state.", "The rest of the states lies in shells that aren't named, such as most elements' outer s, or in no orbital, as between the atoms. Most metals' empty p shells aren't projected on, so their neighbours' counts and shares take in part of that weight.", "These states are calculated without spin–orbit coupling, which would split I 5p and Tl 6p.", "The remaining notes are on the crystal's structure and ground state.", "In our tests on compounds of Rh, Ir, Pd, Pt or Au with oxygen or a halogen, the gap in r²SCAN was typically 30 to 50% narrower than HSE06's, which may itself be too wide."], "values": {"filled_shells": {"Tl 6s": {"electrons_per_atom": 1.9, "centre_eV": -2.09, "lower_mark_eV": -4.9, "upper_mark_eV": -0.2}, "Tl 6p": {"electrons_per_atom": 0.4, "centre_eV": -3.25, "lower_mark_eV": -6.8, "upper_mark_eV": -1.1}, "Pd 4d": {"electrons_per_atom": 7.9, "centre_eV": -3.7, "lower_mark_eV": -6.4, "upper_mark_eV": -0.7}, "I 5p": {"electrons_per_atom": 1.5, "centre_eV": -6.53, "lower_mark_eV": -7.3, "upper_mark_eV": -3.2}, "O 2p": {"electrons_per_atom": 4.8, "centre_eV": -3.05, "lower_mark_eV": -6.5, "upper_mark_eV": -0.8}}, "shares_within_0.3_eV_of_the_valence_band_top_percent": {"O 2p": 54, "Tl 6s": 25, "Pd 4d": 17, "I 5p": 1, "the rest": 3}, "shares_within_0.3_eV_of_the_conduction_band_bottom_percent": {"O 2p": 45, "Pd 4d": 40, "I 5p": 3, "Tl 6p": 2, "Tl 6s": 1, "the rest": 9}, "shares_of_the_highest_filled_state_percent": {"O 2p": 53, "Tl 6s": 44, "the rest": 3}, "shares_of_the_lowest_empty_state_percent": {"O 2p": 42, "Pd 4d": 40, "Tl 6p": 5, "I 5p": 3, "the rest": 11}}, "structure": {"cell": {"a": 5.158, "c": 6.268}, "sites": [["Tl", "1a", 0, 0, 0], ["Pd", "1d", "1/3", "2/3", 0.5], ["I", "1f", "2/3", "1/3", 0.5], ["O", "6l", 0.3777, 0.0148, 0.6714]], "relaxed_in": "r²SCAN", "starting_structure": "a calculated one from the Alexandria database"}, "ground_state": {"method": "r²SCAN", "program": "our DFT code", "energy_above_hull_meV_per_atom": 61, "magnetic_order": "none"}, "run_times": {"this_property": ["Our DFT code, r²SCAN single point with density of states (9 atoms, 144 k-points, 1,521-point k-mesh for the density of states): 21 s on 16 vCPUs (Intel Xeon)."]}}